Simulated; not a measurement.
{"formula": "Sn0.381Ti0.619O2", "space_group": "P4_2/mnm", "property": "random alloy", "of": {"alloy": "Sn1-xTixO2", "x": 0.619}, "method": {"name": "r²SCAN on a special quasirandom cell of 126 atoms, at 0 K and without the entropy of mixing; the gap is HSE06's without spin–orbit coupling, self-consistent on one k-point, plus what a dense mesh adds in the end members, and with degenerate band edges averaged", "program": "The DFT code, and icet 4.0 for the arrangement", "known_error": "In our tests on seven alloys with a gap and no moments, whose interaction parameters were between 0 and 0.25 eV, those lay 0.03 eV from measured or fitted values on average, usually above."}, "notes": ["The distances are means over each shared site's 6 nearest atoms.", "The TiO₂ on the hull lies 14 meV per atom below its usual form, which is in space group P4_2/mnm (COD 9001681).", "Our list of phases has no other structure of this formula, so none was compared."], "caution": "Some of these results are doubtful; see the notes after them.", "values": {"band_gap_eV": null, "end_members_gaps_in_this_structure_eV": {"SnO2": 2.84, "TiO2": 3.38}, "mixing_energy_meV_per_atom": 24.2, "interaction_parameter_eV_per_shared_site": 0.308, "formation_energy_eV_per_atom": -2.738, "density_g_per_cm3": 5.33, "volume_Å3_per_atom": 11.09, "volume_above_vegards_law_percent": 0.6, "mean_nearest_neighbour_distances_Å": {"Sn–O": 2.05, "Ti–O": 1.98}}, "structure": {"cell": {"a": 4.669, "c": 3.054}, "sites": [[{"Sn": 0.381, "Ti": 0.619}, "2a", 0, 0, 0], ["O", "4f", 0.3049, 0.3049, 0]], "relaxed_in": "r²SCAN", "starting_structure": "one between the relaxed SnO2 and TiO2, both begun in the structure of SnO2, which is a measured one from the Crystallography Open Database"}, "ground_state": {"method": "r²SCAN", "program": "dft", "energy_above_hull_meV_per_atom": 33}, "notes_on_the_results": {"notes": ["Its gap in HSE06 has no value. Taken as they stand, this cell's levels give 3.73 eV, but that is 0.6 eV above the line between the end members' gaps, and so small a cell probably lacks the clusters that would narrow it.", "By a learned potential, TiO2 would distort in this structure and gain 1 meV per atom. Its energy and volume leave that out, while the alloy's cell was free to distort, so the mixing energy may be too low, and the departure from Vegard's law may be the distortion's.", "Among measured and predicted phases the hull is of TiO2 (I4_1/amd) and SnO2 (P4_2/mnm), and lies 9 meV per atom below the end members in this structure, from which the mixing energy is taken.", "The structure is the supercell's average, in SnO2's symmetry, and the atoms lie up to 0.21 Å from its sites. A learned potential took the relaxation's first steps, and DFT finished it.", "The formation energy is relative to grey Sn, ω-Ti (lower in r²SCAN than its usual form) and O₂ molecules."]}, "run_times": {"this_property": ["r²SCAN single point, 8 runs (6 atoms): from 2 s (72 k-points) to 9 s (576 k-points) on 4 vCPUs, summing to 50 s.", "r²SCAN relaxation, 4 runs (6 atoms): from 2 s (90 k-points, 2 steps) to 19 s (72 k-points, 8 steps) on 4 vCPUs, summing to 31 s.", "r²SCAN relaxation (126 atoms, 2×2×2 k-mesh, 9 steps): 17 min on 16 vCPUs (Intel Xeon).", "r²SCAN single point with band energies, 6 runs (6 atoms): from 2 s (144 k-points, bands at 13 k-points) to 5 s (21 k-points, bands at 4 k-points) on 4 vCPUs, summing to 20 s.", "r²SCAN single point with band energies (126 atoms, 1 k-point, bands at 1 k-point): 71 s on 16 vCPUs (Intel Xeon).", "r²SCAN+SOC single point with band energies, 3 runs (6 atoms): from 8 s to 18 s (both of those: 21 k-points, bands at 4 k-points) on 4 vCPUs, summing to 36 s.", "The learned potential PET-MAD, relaxations of the shaken end members, with the choice of their supercell (126 atoms): 76 s on 4 vCPUs (Intel Xeon).", "HSE06 single point with band energies, 4 runs (6 atoms, bands at 4 k-points): from 22 s (175 k-points) to 27 s (21 k-points) on 16 vCPUs, summing to 1.7 min.", "icet and the learned potential PET-MAD, search for a special quasirandom structure, and its relaxation to start DFT from (126 atoms): 55 s on 4 vCPUs (Intel Xeon).", "HSE06 single point with unfolded bands (126 atoms, 1 k-point, bands at 1 k-point): 22 min on 16 vCPUs (Intel Xeon).", "Together these used 11 vCPU-hours.", "Of these, the runs added for a random alloy's supercell used 11 vCPU-hours.", "Its runs, timed or not, include those on its pure end members."]}}